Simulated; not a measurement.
{"formula": "GdScO3", "space_group": "Pnma", "property": "the electronic and static permittivities, Born charges and optical vibrations at Γ", "method": {"name": "the dielectric response, starting from the crystal as relaxed in revPBE", "program": "our DFT code", "run_in": "revPBE", "as_run": ["Our DFT code calculated the response to a field and the vibrations at Γ by perturbation theory in revPBE, for the relaxed crystal, in its magnetic order."], "by_quantity": ["birefringence: revPBE, of the electrons alone, at long wavelengths; in size", "refractive index: revPBE, of the electrons alone, at long wavelengths"], "in_general": "Perturbation theory gives the electronic permittivity and, except in most magnets, the Born charges. Where it can't take the ground state's functional, another stands in. Harmonic vibrations give the ions' part. Against measurements, r²SCAN's electronic permittivity was typically 5% off (HSE06's 2%), at worst 31% high or 66% low, and the top frequency 3%. Across 120 crystals, r²SCAN's static permittivity was typically 4% off below 20, and 21% above. Our DFT code gives the electrons' response and force constants. A repeat uses VASP. Our own scripts take slopes where runs give only forces or Berry phases, impose symmetry and sum rules, find the modes, and apply Gonze and Lee's formulas."}, "notes": ["Our DFT code calculated the response to a field and the vibrations at Γ by perturbation theory in revPBE, for the relaxed crystal, in its magnetic order."], "values": {"electronic_permittivity": 4.95, "static_permittivity": 33.9, "refractive_index": 2.225, "birefringence": 0.062, "lowest_optical_vibration_at_Γ_in_cm⁻¹": 81, "highest_vibration_at_Γ_without_the_longitudinal_shift_in_cm⁻¹": 619, "highest_vibration_at_Γ_with_the_longitudinal_shift_in_cm⁻¹": 631}, "structure": {"cell": {"a": 5.804, "b": 8.086, "c": 5.544}, "sites": [["Gd", "4c", 0.0581, 0.25, 0.4813], ["Sc", "4a", 0, 0, 0], ["O", "4c", 0.4476, 0.25, 0.6242], ["O", "8d", 0.1962, 0.5655, 0.6945]], "relaxed_in": "revPBE", "starting_structure": "a measured one from the Crystallography Open Database"}, "notes_on_the_results": {"notes": ["Electronic permittivity ε∞, with the ions held: 5.02 along a, 4.78 along b and 5.05 along c, with a mean of 4.95. Well below the gap and above the vibrations, the mean gives a refractive index of 2.225, and the birefringence is 0.062.", "Born charges in e, as means over directions: Gd +3.96 (principal values +3.58, +3.95 and +4.36), Sc +4.07, O1 −2.69 (principal values −3.06, −3.04 and −1.98), O2 −2.67 (principal values −3.31, −2.55 and −2.15).", "Static permittivity, with the ions free and the cell held: 28.3 along a, 40.5 along b and 33.0 along c, with a mean of 33.9. Of the 29.0 that the ions add to the mean, 7.57 comes from the vibration at 104 cm⁻¹ (kinetic energy 71% O and 19% Gd), 4.57 from that at 152 cm⁻¹ (54% O, 30% Gd and 16% Sc) and 2.90 from that at 171 cm⁻¹ (44% O, 33% Gd and 23% Sc). The lowest vibration that adds 0.1 or more is at 87 cm⁻¹ (82% Gd and 13% Sc), and adds 0.39. The polar vibrations' mean frequency, weighted by what each adds and taken over inverse squares, is 150 cm⁻¹.", "Optical vibrations at Γ, without the longitudinal shift, run from 81 to 619 cm⁻¹, and number 57. The lowest one's kinetic energy is 78% Gd and 16% O, and the highest one's 100% O. With the field that a long polar wave brings, the highest frequency in any direction is 631 cm⁻¹, and that vibration's kinetic energy is 76% O and 19% Sc."]}, "run_times": {"this_calculation": ["Our DFT code, revPBE DFPT Γ-point phonons, permittivity and Born charges with their ground state (20 atoms, 36 k-points, 144-point k-mesh for the field's response in a reduced basis, spin-polarised): 8.6 min on 16 vCPUs (AMD EPYC)."]}}